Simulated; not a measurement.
{"material": "PtIn₂ on ZnO(0001)", "family": "contacts to zinc oxide and gallium oxide", "design": {"semiconductor": "ZnO", "face": "(0001)", "contact": "PtIn2"}, "name": "PtIn₂ on ZnO(0001)", "semiconductor": "ZnO", "semiconductor_face": "(0001)", "contact": "PtIn2", "contact_structure": "relaxed from COD 9009697", "contact_space_group": "Fm-3m", "spin": "none, so any magnetic order is left out", "terminating_element": null, "segregated_element": null, "method": "Periodic cells of alternating semiconductor and contact, each with two interfaces and its own orientation of the contact, which takes the strain. The learned potential PET-MAD chose each cell's endings and arrangement. Our DFT code then relaxed all but the semiconductor's middle in r²SCAN (PAW, 480 eV). A barrier joins r²SCAN's Fermi level to the bulk's HSE06 band edges through the electrostatic potential in that middle, with spin–orbit coupling in the valence edge. It is the named face's, and the interface energy is the mean of that face's and the opposite one's. The interface energy is against the bulk semiconductor and the strained contact, whose strain energy is the learned potential's, at the chemical potentials given, which are in the middle of any range that is left free, and against the pure element for any added atoms. That with no reservoir has each cell at the potentials that favour it least, of those that the two crystals allow. A relaxation has settled once its forces are under 0.12 eV/Å and the next step promises under 0.03 eV, or once they are under 0.35 eV/Å and two steps have gained under 0.03 eV.", "check_against_measurements": {"summary": "This method failed its comparison with measurements on such contacts. Against published electron barriers of 28 contacts on ZnO and β-Ga₂O₃, it was 0.57 eV off (root mean square), and 0.28 eV too low on average. The difference between two contacts was 0.75 eV off, which is worse than the 0.25 eV of predicting none, as it makes barriers vary with the metal far more than measured ones do. Compounds and interface energies are unchecked. That comparison came before the search was made to favour stoichiometric faces, and a rerun of most of its cases was still worse than predicting none. The calculated gaps of ZnO and β-Ga₂O₃ are only 2.50 and 4.19 eV, against a measured 3.35 (as quoted in Allen's thesis, University of Canterbury, 2008) and 4.88 (as quoted by Mock et al., Physical Review B 96, 245205, 2017), so hole barriers are probably too low. So these values are this method's, and aren't known to be a real contact's.", "properties": {}}, "notes": ["with one cell, the barrier is that of the arrangement found, and another search could give a different one", "on this polar face the barrier is rough, as the potential's slope in the semiconductor's middle is followed in a straight line to the face", "every interface is clean and at 0 K; the search lets the outer 3 to 4 Å of each crystal mix, which for a reactive metal can take up most or all of the contact, as that may be only 11 Å thick", "the search is short and can miss the lowest arrangement, and the barriers have no image lowering or band bending", "the k-mesh is shifted to leave out the zone's centre, so states at a band's very edge aren't sampled; a negative barrier means that the Fermi level lies in the band, and its size is rough", "VASP supplied the band edges' small steps from the k-mesh to the true extrema, and the spin–orbit shift", "in choosing the cells, any more or less O than a stoichiometric face has was priced at whichever end of the semiconductor's range of chemical potentials favours it least", "the search could add or remove outer atoms, so the element that meets the contact needn't be the one that usually ends this face"], "caution": "Some of these results are doubtful; see the notes after them.", "electron_barrier_eV": -0.47, "hole_barrier_eV": 2.97, "hse06_band_gap_eV": 2.5, "interface_energy_J_per_m2": 1.23, "interface_energy_with_no_reservoir_J_per_m2": 1.23, "values_are": "means over the cells", "cells_without_a_result": 0, "barrier_standard_error_eV": 0.27, "barrier_standard_error_is": "from the 0.27 eV by which such a contact's cells usually scatter", "chemical_potentials_against_the_elements_eV": {"Zn": -1.64, "O": -1.64, "Pt": -0.91, "In": -0.46}, "cells": [{"contact_face": "(111)", "contact_strains_percent": [-5.4, -5.4], "area_angstrom2": 63.6, "formula": "In24O63Pt12Zn63", "electron_barrier_eV": -0.47, "hole_barrier_eV": 2.97, "interface_energy_J_per_m2": 1.23, "rough_electron_barrier_at_the_opposite_face_eV": 0.42, "k_mesh": [4, 4, 1], "largest_force_eV_per_angstrom": 0.073, "relaxation_settled": true, "thickest_mixed_layer_angstrom": 0.0, "contact_atoms": 36, "contact_atoms_over_3.6_angstrom_from_the_semiconductors": 22, "structure_from_the_learned_potential": {"lattice_angstrom": [[-1.619, 8.415, 0.0], [-6.478, -5.61, 0.0], [-1.628, -4.681, 35.837]], "species": ["Pt", "Pt", "Pt", "Pt", "In", "In", "In", "In", "O", "O", "O", "O", "O", "O", "O", "Zn", "Zn", "Zn", "Zn", "Zn", "Zn", "Zn", "O", "O", "O", "O", "O", "O", "O", "Zn", "Zn", "Zn", "Zn", "Zn", "Zn", "Zn", "O", "O", "O", "O", "O", "O", "O", "Zn", "Zn", "Zn", "Zn", "Zn", "Zn", "Zn", "O", "O", "O", "O", "O", "O", "O", "Zn", "Zn", "Zn", "Zn", "Zn", "Zn", "Zn", "O", "O", "O", "O", "O", "O", "O", "Zn", "Zn", "Zn", "Zn", "Zn", "Zn", "Zn", "O", "O", "O", "O", "O", "O", "O", "Zn", "Zn", "Zn", "Zn", "Zn", "Zn", "Zn", "O", "O", "O", "O", "O", "O", "O", "Zn", "Zn", "Zn", "Zn", "Zn", "Zn", "Zn", "Zn", "Zn", "Zn", "O", "O", "O", "O", "Zn", "Zn", "Zn", "O", "O", "O", "Zn", "Zn", "O", "O", "O", "Zn", "Zn", "Zn", "O", "O", "O", "O", "Zn", "Zn", "Zn", "In", "In", "In", "In", "Pt", "Pt", "Pt", "Pt", "In", "In", "In", "In", "In", "In", "In", "In", "Pt", "Pt", "Pt", "Pt", "In", "In", "In", "In", "In", "In", "In", "In"], "cartesian_positions_angstrom": [[-7.322, 2.323, -13.968], [-3.213, 0.919, -13.971], [-6.48, -1.867, -13.936], [-4.05, 5.179, -13.968], [-4.86, 2.805, -12.877], [-0.874, 1.406, -12.589], [-4.019, -1.456, -12.588], [-1.59, 5.663, -12.588], [-3.33, -0.151, -10.798], [-3.058, 5.608, -10.796], [-0.085, 0.158, -10.797], [-1.556, 2.643, -10.766], [-6.648, 0.027, -10.764], [-4.748, -2.666, -10.764], [-4.858, 2.808, -10.736], [-3.233, 1.749, -10.204], [-6.587, 1.925, -10.205], [-4.755, 4.743, -10.203], [-1.618, -0.934, -10.15], [-1.623, 4.469, -10.007], [-5.031, -0.826, -10.006], [-6.295, -3.642, -10.008], [-3.238, 1.851, -8.209], [-6.494, 1.882, -8.209], [-4.84, 4.686, -8.208], [-1.619, -0.934, -8.168], [-4.892, -0.909, -8.079], [-1.622, 4.633, -8.079], [-6.438, -3.72, -8.08], [-4.858, 2.805, -7.58], [-3.243, 5.615, -7.512], [-3.232, 0.002, -7.512], [-1.621, 8.409, -7.513], [-6.515, 0.044, -7.479], [-1.638, 2.751, -7.479], [-4.801, -2.793, -7.479], [-4.846, -2.804, -5.519], [-6.484, 0.013, -5.518], [-3.237, 0.002, -5.543], [-4.858, 2.806, -5.59], [-0.0, -0.0, -5.543], [-1.626, 2.795, -5.518], [-3.24, 5.613, -5.543], [-6.473, -3.741, -4.902], [-1.624, 4.672, -4.902], [-4.859, -0.929, -4.902], [-6.471, 1.886, -4.902], [-1.62, -0.934, -4.901], [-3.257, 1.869, -4.902], [-4.849, 4.661, -4.902], [-6.478, -3.74, -2.929], [-1.619, 4.675, -2.929], [-4.858, -0.935, -2.929], [-6.478, 1.87, -2.929], [-1.619, -0.935, -2.929], [-3.239, 1.87, -2.929], [-4.858, 4.675, -2.929], [-4.858, -2.805, -2.296], [-6.478, 0.0, -2.296], [-3.239, 0.0, -2.296], [-4.858, 2.805, -2.296], [0.0, 0.0, -2.296], [-1.619, 2.805, -2.296], [-3.239, 5.61, -2.296], [-4.858, -2.805, -0.316], [-6.478, 0.0, -0.316], [-3.239, 0.0, -0.316], [-4.858, 2.805, -0.316], [0.0, 0.0, -0.316], [-1.619, 2.805, -0.316], [-3.239, 5.61, -0.316], [-6.478, -3.74, 0.316], [-1.619, 4.675, 0.316], [-4.858, -0.935, 0.316], [-6.478, 1.87, 0.316], [-1.619, -0.935, 0.316], [-3.239, 1.87, 0.316], [-4.858, 4.675, 0.316], [-6.478, -3.74, 2.296], [-1.619, 4.675, 2.296], [-4.858, -0.935, 2.296], [-6.478, 1.87, 2.296], [-1.619, -0.935, 2.296], [-3.239, 1.87, 2.296], [-4.858, 4.675, 2.296], [-4.858, -2.805, 2.929], [-6.478, 0.0, 2.929], [-3.239, 0.0, 2.929], [-4.858, 2.805, 2.929], [0.0, 0.0, 2.929], [-1.619, 2.805, 2.929], [-3.239, 5.61, 2.929], [-4.859, -2.806, 4.924], [-6.479, 0.0, 4.924], [-3.245, 0.004, 4.932], [-4.859, 2.805, 4.898], [0.004, 0.003, 4.932], [-1.621, 2.805, 4.924], [-3.24, 5.604, 4.933], [-6.479, -3.733, 5.519], [-1.613, 4.67, 5.519], [-4.866, -0.941, 5.519], [-6.459, 1.872, 5.513], [-1.621, -0.936, 5.501], [-3.253, 1.884, 5.513], [-4.867, 4.655, 5.513], [-4.824, -2.827, 8.106], [-6.479, 0.039, 8.102], [-1.656, 2.78, 8.104], [-3.28, 1.91, 7.507], [-4.876, 4.617, 7.507], [-6.423, 1.882, 7.507], [-1.62, -0.935, 7.528], [-8.049, 2.798, 8.016], [-3.261, 0.043, 8.016], [-3.271, 5.57, 8.012], [-4.876, -0.95, 7.535], [-6.48, -3.72, 7.535], [-1.602, 4.665, 7.534], [-4.86, 2.803, 8.3], [-1.624, -0.935, 10.319], [-6.447, -5.596, 10.025], [-3.274, 0.022, 10.025], [-3.25, 5.573, 10.022], [-4.875, -0.944, 10.511], [-6.483, -3.728, 10.512], [-1.613, 4.667, 10.489], [-4.862, 2.804, 10.29], [-1.683, 2.75, 10.141], [-4.785, -2.832, 10.143], [-6.498, 0.08, 10.139], [-3.33, 1.731, 11.038], [-6.559, 2.01, 11.039], [-4.703, 4.669, 11.038], [-5.665, 0.317, 13.012], [-4.997, -3.683, 13.016], [-2.313, 3.352, 13.015], [-1.624, -0.942, 12.987], [-3.225, 0.993, 13.798], [-7.248, 2.282, 13.81], [-4.121, 5.12, 13.804], [-6.483, -1.875, 14.199], [-4.861, 2.798, 15.044], [-3.98, -1.371, 15.111], [-0.823, 1.318, 15.112], [-1.691, 5.649, 15.119], [-6.483, -1.873, 16.926], [-3.247, 0.943, 16.834], [-7.284, 2.332, 16.834], [-4.065, 5.132, 16.834], [-0.824, 1.38, 17.981], [-4.036, -1.401, 17.98], [-1.641, 5.622, 17.982], [-4.866, 2.801, 17.916], [-5.675, 0.468, 19.037], [-2.44, 3.269, 19.038], [-4.864, -3.745, 19.036], [-1.626, -0.938, 19.079], [-0.814, 1.387, 20.878], [-4.05, -1.393, 20.878], [-1.644, 5.607, 20.88], [-4.868, 2.801, 20.803]]}, "structure_relaxed_in_r2scan": {"lattice_angstrom": [[-1.619, 8.415, 0.0], [-6.478, -5.61, 0.0], [-1.616, -4.647, 35.789]], "species": ["Pt", "Pt", "Pt", "Pt", "In", "In", "In", "In", "O", "O", "O", "O", "O", "O", "O", "Zn", "Zn", "Zn", "Zn", "Zn", "Zn", "Zn", "O", "O", "O", "O", "O", "O", "O", "Zn", "Zn", "Zn", "Zn", "Zn", "Zn", "Zn", "O", "O", "O", "O", "O", "O", "O", "Zn", "Zn", "Zn", "Zn", "Zn", "Zn", "Zn", "O", "O", "O", "O", "O", "O", "O", "Zn", "Zn", "Zn", "Zn", "Zn", "Zn", "Zn", "O", "O", "O", "O", "O", "O", "O", "Zn", "Zn", "Zn", "Zn", "Zn", "Zn", "Zn", "O", "O", "O", "O", "O", "O", "O", "Zn", "Zn", "Zn", "Zn", "Zn", "Zn", "Zn", "O", "O", "O", "O", "O", "O", "O", "Zn", "Zn", "Zn", "Zn", "Zn", "Zn", "Zn", "Zn", "Zn", "Zn", "O", "O", "O", "O", "Zn", "Zn", "Zn", "O", "O", "O", "Zn", "Zn", "O", "O", "O", "Zn", "Zn", "Zn", "O", "O", "O", "O", "Zn", "Zn", "Zn", "In", "In", "In", "In", "Pt", "Pt", "Pt", "Pt", "In", "In", "In", "In", "In", "In", "In", "In", "Pt", "Pt", "Pt", "Pt", "In", "In", "In", "In", "In", "In", "In", "In"], "cartesian_positions_angstrom": [[-7.316, 2.326, -13.976], [-3.22, 0.914, -13.98], [-6.476, -1.869, -13.913], [-4.039, 5.181, -13.974], [-4.858, 2.809, -12.887], [-0.885, 1.401, -12.586], [-4.017, -1.463, -12.581], [-1.581, 5.662, -12.583], [-3.336, -0.158, -10.79], [-3.054, 5.609, -10.78], [-0.09, 0.159, -10.781], [-1.554, 2.645, -10.748], [-6.651, 0.027, -10.749], [-4.749, -2.666, -10.75], [-4.857, 2.807, -10.738], [-3.232, 1.747, -10.214], [-6.587, 1.928, -10.212], [-4.753, 4.744, -10.211], [-1.621, -0.934, -10.149], [-1.625, 4.469, -10.003], [-5.036, -0.826, -10.004], [-6.295, -3.642, -10.007], [-3.239, 1.848, -8.208], [-6.495, 1.882, -8.206], [-4.839, 4.686, -8.205], [-1.62, -0.934, -8.157], [-4.895, -0.909, -8.069], [-1.623, 4.631, -8.067], [-6.437, -3.72, -8.07], [-4.857, 2.805, -7.591], [-3.243, 5.615, -7.519], [-3.234, 0.003, -7.518], [-1.62, 8.41, -7.52], [-6.517, 0.046, -7.484], [-1.638, 2.748, -7.486], [-4.8, -2.792, -7.485], [-4.844, -2.804, -5.514], [-6.485, 0.012, -5.514], [-3.237, 0.001, -5.538], [-4.858, 2.805, -5.588], [-0.0, -0.002, -5.54], [-1.626, 2.793, -5.514], [-3.24, 5.611, -5.539], [-6.472, -3.742, -4.91], [-1.624, 4.67, -4.91], [-4.86, -0.928, -4.909], [-6.47, 1.887, -4.909], [-1.619, -0.934, -4.908], [-3.257, 1.869, -4.908], [-4.848, 4.66, -4.909], [-6.478, -3.74, -2.929], [-1.619, 4.675, -2.929], [-4.858, -0.935, -2.929], [-6.478, 1.87, -2.929], [-1.619, -0.935, -2.929], [-3.239, 1.87, -2.929], [-4.858, 4.675, -2.929], [-4.858, -2.805, -2.296], [-6.478, 0.0, -2.296], [-3.239, 0.0, -2.296], [-4.858, 2.805, -2.296], [0.0, 0.0, -2.296], [-1.619, 2.805, -2.296], [-3.239, 5.61, -2.296], [-4.858, -2.805, -0.316], [-6.478, 0.0, -0.316], [-3.239, 0.0, -0.316], [-4.858, 2.805, -0.316], [0.0, 0.0, -0.316], [-1.619, 2.805, -0.316], [-3.239, 5.61, -0.316], [-6.478, -3.74, 0.316], [-1.619, 4.675, 0.316], [-4.858, -0.935, 0.316], [-6.478, 1.87, 0.316], [-1.619, -0.935, 0.316], [-3.239, 1.87, 0.316], [-4.858, 4.675, 0.316], [-6.478, -3.74, 2.296], [-1.619, 4.675, 2.296], [-4.858, -0.935, 2.296], [-6.478, 1.87, 2.296], [-1.619, -0.935, 2.296], [-3.239, 1.87, 2.296], [-4.858, 4.675, 2.296], [-4.858, -2.805, 2.929], [-6.478, 0.0, 2.929], [-3.239, 0.0, 2.929], [-4.858, 2.805, 2.929], [0.0, 0.0, 2.929], [-1.619, 2.805, 2.929], [-3.239, 5.61, 2.929], [-4.859, -2.807, 4.915], [-6.48, 0.0, 4.915], [-3.244, 0.002, 4.927], [-4.861, 2.804, 4.889], [0.003, 0.0, 4.926], [-1.623, 2.804, 4.914], [-3.242, 5.604, 4.926], [-6.481, -3.732, 5.529], [-1.614, 4.67, 5.531], [-4.868, -0.942, 5.53], [-6.458, 1.872, 5.526], [-1.621, -0.936, 5.518], [-3.254, 1.887, 5.523], [-4.868, 4.653, 5.525], [-4.825, -2.829, 8.132], [-6.486, 0.036, 8.136], [-1.658, 2.779, 8.135], [-3.284, 1.912, 7.505], [-4.879, 4.612, 7.508], [-6.421, 1.879, 7.509], [-1.62, -0.939, 7.536], [-8.043, 2.802, 8.039], [-3.268, 0.046, 8.031], [-3.271, 5.558, 8.042], [-4.881, -0.952, 7.533], [-6.484, -3.721, 7.53], [-1.604, 4.662, 7.532], [-4.861, 2.801, 8.333], [-1.622, -0.936, 10.323], [-6.449, -5.583, 10.035], [-3.282, 0.007, 10.025], [-3.238, 5.568, 10.039], [-4.891, -0.944, 10.546], [-6.473, -3.712, 10.573], [-1.612, 4.643, 10.584], [-4.865, 2.796, 10.314], [-1.687, 2.729, 10.15], [-4.776, -2.827, 10.149], [-6.515, 0.074, 10.156], [-3.339, 1.694, 11.077], [-6.581, 2.022, 11.079], [-4.679, 4.668, 11.08], [-5.66, 0.336, 13.03], [-4.988, -3.706, 13.035], [-2.332, 3.347, 13.027], [-1.622, -0.952, 13.016], [-3.227, 0.97, 13.802], [-7.259, 2.265, 13.823], [-4.127, 5.105, 13.81], [-6.487, -1.889, 14.156], [-4.864, 2.781, 15.062], [-4.0, -1.397, 15.113], [-0.827, 1.311, 15.113], [-1.698, 5.617, 15.115], [-6.471, -1.842, 16.885], [-3.229, 0.964, 16.799], [-7.283, 2.353, 16.797], [-4.055, 5.175, 16.809], [-0.812, 1.396, 17.966], [-4.035, -1.378, 17.974], [-1.629, 5.633, 17.972], [-4.859, 2.822, 17.895], [-5.673, 0.467, 18.995], [-2.442, 3.257, 18.988], [-4.866, -3.756, 18.988], [-1.628, -0.947, 19.029], [-0.807, 1.405, 20.812], [-4.031, -1.369, 20.817], [-1.633, 5.64, 20.816], [-4.855, 2.831, 20.737]]}}], "notes_on_the_results": {"notes": ["at electron barriers under 0.37 eV the Fermi level is inside r²SCAN's own conduction band, whose electrons may hold the barrier up"]}, "run_times": ["structure search with the learned potential PET-MAD (162 atoms): 956 s on 16 vCPUs (AMD EPYC).", "r²SCAN relaxation in our DFT code (162 atoms): 159 s on 16 vCPUs (AMD EPYC).", "r²SCAN single point in our DFT code (162 atoms): 896 s on 16 vCPUs (AMD EPYC)."]}